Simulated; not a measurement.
{"formula": "Ba6RhS2I3", "space_group": "C2/m", "property": "band gap", "method": {"name": "HSE06, without phonons or spin–orbit coupling", "program": "dft", "known_error": "In our tests HSE06 left no gap in two magnets that are measured to have one of about 1 eV or more."}, "notes": ["The calculation keeps the crystal's symmetry, so it could miss a gap that needs orbitals or charges to order, or atoms to pair.", "An atomic sphere holds only a third to three quarters of a 4d or 5d ion's spin.", "The remaining notes are on the crystal's structure and ground state.", "r²SCAN+rVV10 can give a metal moments that are too large, or that the real one lacks, and can choose the wrong order."], "structure": {"cell": {"a": 8.047, "b": 13.801, "c": 8.676, "beta": 108.71}, "sites": [["Ba", "4i", 0.2673, 0, 0.7951], ["Ba", "8j", 0.2243, 0.1577, 0.1973], ["Rh", "2a", 0, 0, 0], ["S", "4g", 0, 0.3304, 0], ["I", "2d", 0, 0.5, 0.5], ["I", "4h", 0, 0.1712, 0.5]], "relaxed_in": "r²SCAN+rVV10", "starting_structure": "a calculated one from the Alexandria database"}, "values": {"band_gap_eV": 0.0, "sizes_of_the_largest_moments_within_atomic_spheres_μB": {"Rh": 0.15}}, "ground_state": {"method": "r²SCAN+rVV10", "program": "dft", "energy_above_hull_meV_per_atom": 12, "band_gap_eV": 0.0, "band_gap_with_spin_orbit_eV": 0.0, "magnetic_order": "ferromagnetic"}, "notes_on_the_results": {"notes": ["It isn't counted as a half-metal in HSE06: the minority spin has a gap of 1.60 eV, but the Fermi level lies at or beyond its upper edge."]}, "run_times": {"this_property": ["HSE06 single point with band energies (12 atoms, 36 k-points, bands at 14 k-points, spin-polarised): 43 s on 32 vCPUs (AMD EPYC).", "PBEsol+U single point (12 atoms, 8 k-points, spin-polarised): 17 s on 4 vCPUs (Intel Xeon).", "HSE06 single point (12 atoms, 36 k-points, spin-polarised): 54 s on 32 vCPUs (Intel Xeon).", "Together these used 53 vCPU-minutes."]}}